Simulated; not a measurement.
{"formula": "Co3NiP4", "space_group": "Pm", "property": "electric field gradients and quadrupole couplings", "method": {"name": "r²SCAN", "program": "our DFT code", "known_error": "In our tests on 74 crystals, none a known magnet or with a U, 83 quadrupole couplings lay typically 10% from the measured ones, but small ones can be far off, and in four salts with nearly degenerate d orbitals Fe's Mössbauer splittings were mostly 1.6 to 3 times too large."}, "notes": ["The gradients are for atoms at rest. Vzz is the tensor's principal value of largest size. A coupling is the size of eQVzz/h, for the isotope's tabulated quadrupole moment Q (Stone, IAEA, INDC(NDS)-0833, 2021). A site's number counts its element's sites in the structure's order.", "The gradient at Ni is less sure than the known error says. In our repeats of gradients over 0.3 × 10²¹ V/m² that passed our other checks, our DFT code's and VASP's sizes differed by over a quarter at 17 of 48 sites of Ni and 12 of 44 of Ir, against 4% of all others.", "At Ni, P1, P2, P3 and P4, a coarser mesh of k-points may change the gradient by up to a quarter, or by 0.04 × 10²¹ V/m² where it is small.", "The gradients are those of the magnetic state, whose order, uneven filling of the orbitals or slight distortion can give a site a gradient or an asymmetry that the structure's symmetry forbids. Where it makes a site's atoms differ, the largest is given. An NQR line leaves out the hyperfine field of that order, which would split it.", "The remaining notes are on the crystal's structure and ground state.", "r²SCAN puts the magnetic metals Cr, Fe and Co too low in energy beside many of their compounds, so one that has been made can seem unstable, most of all where that element is among its competing phases."], "caution": "Some of these results are doubtful; see the notes after them.", "structure": {"cell": {"a": 5.041, "b": 3.272, "c": 5.57, "beta": 90.23}, "sites": [["Co", "1a", 0, 0, 0], ["Co", "1a", 0.4968, 0, 0.9018], ["Co", "1b", 0.0022, 0.5, 0.4002], ["Ni", "1b", 0.4977, 0.5, 0.4999], ["P", "1a", 0.1868, 0, 0.6211], ["P", "1a", 0.6982, 0, 0.278], ["P", "1b", 0.3037, 0.5, 0.1162], ["P", "1b", 0.8074, 0.5, 0.7832]], "relaxed_in": "r²SCAN", "starting_structure": "a guess, made by putting other elements into another crystal's structure, and relaxing or resizing it with learned potentials"}, "values": {"sites": {"Co1": {"Vzz_1e21_V_per_m2": 1.07, "asymmetry": 0.89, "Vzz_axis": "at 49° to its shortest bond (to P)", "isotope": "59Co", "quadrupole_coupling_size_MHz": 10.9, "highest_NQR_line_MHz": 2.14}, "Co2": {"Vzz_1e21_V_per_m2": -0.39, "asymmetry": 0.72, "Vzz_axis": "at 21° to its shortest bond (to P)", "isotope": "59Co", "quadrupole_coupling_size_MHz": 3.99, "highest_NQR_line_MHz": 0.809}, "Co3": {"Vzz_1e21_V_per_m2": -1.74, "asymmetry": 0.59, "Vzz_axis": "along a", "isotope": "59Co", "quadrupole_coupling_size_MHz": 17.6, "highest_NQR_line_MHz": 3.64}, "Ni": {"Vzz_1e21_V_per_m2": -2.07, "asymmetry": 0.29, "isotope": "61Ni", "quadrupole_coupling_size_MHz": 8.12, "highest_NQR_line_MHz": 4.12}, "P1": {"Vzz_1e21_V_per_m2": 5.29, "asymmetry": 0.91}, "P2": {"Vzz_1e21_V_per_m2": -4.25, "asymmetry": 0.63}, "P3": {"Vzz_1e21_V_per_m2": 5.25, "asymmetry": 0.68}, "P4": {"Vzz_1e21_V_per_m2": 3.94, "asymmetry": 0.71}}}, "ground_state": {"method": "r²SCAN", "program": "our DFT code", "energy_above_hull_meV_per_atom": 51, "magnetic_order": "antiferromagnetic", "kind_of_order_is_decided_in_this_method": false}, "notes_on_the_results": {"notes": ["At Co2, a coarser mesh of k-points changes the gradient by 11%.", "By Löwdin's projections, Co1's d orbitals hold 8.00 electrons, and dxy + dx²−y² − (dxz + dyz)/2 − dz² is +0.04, with z along the axis of Vzz; Co2's d orbitals hold 8.00 electrons, and dxy + dx²−y² − (dxz + dyz)/2 − dz² is +0.05, with z along the axis of Vzz; Co3's d orbitals hold 8.01 electrons, and dxy + dx²−y² − (dxz + dyz)/2 − dz² is −0.04, with z along the axis of Vzz. These counts move charge from anions to cations, so they compare only between sites with like neighbours, and to about 0.03 electron. A positive imbalance makes Vzz more positive, but uneven p orbitals, which aren't counted, often outweigh it.", "Where the asymmetry is near 1, Vzz's sign and axis say little.", "The remaining notes are on the crystal's structure and ground state.", "The magnetic order is undecided, since the lowest states are too close to rank with confidence. DFT often gives a metal weak moments that the real one lacks, so this one's may not be real."]}, "run_times": {"this_property": ["Our DFT code, r²SCAN single point with electric field gradients, 2 runs (16 atoms, spin-polarised): 76 s (504 k-points) and 3.1 min (1,008 k-points) on 16 vCPUs (AMD EPYC).", "Our DFT code, r²SCAN single point (16 atoms, 504 k-points, spin-polarised): 1.8 min on 16 vCPUs (AMD EPYC).", "Together these used 1.7 vCPU-hours."]}}